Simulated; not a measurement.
{"formula": "AlP", "space_group": "F-43m", "property": "a dopant's or impurity's charge states, levels and formation energy", "of": {"defect": "W on Al's site"}, "series": ["Guests on Al's site in AlP (F-43m)", "W on Al's site in different crystals"], "results": {"r²SCAN": {"method": {"name": "r²SCAN supercell at one k-point, searched from several starting structures in PBEsol, corrected for its size, and set against HSE06's band edges, with the energies of the states that are stable or nearly so from a larger supercell of 128 atoms", "program": "VASP 6.6.1 for the supercells and the alignment of the band edges, and our DFT code for the host's permittivities, gap in HSE06 and competing phases, with our own scripts for the search, the relaxations and the size correction", "known_error": "As it's run here, against 33 measured levels of 4d and 5d metals on a site (21 in Si or Ge), this method was 0.18 eV off on average, or 14% of the gap (35% at worst), and mostly too high, where guessing mid-gap is 26% off. Any that it didn't find in the gap (5) count as at its edge. That passed our mark. The tests of the method as it's run here weren't blind: the calculation, and our rules for which values count, were refined after results on those cases had been seen, though nothing was fitted to them. Formation energies were checked only for 8 interstitial 3d metals in Si, and were 0.43 eV (16%) from measured ones on average, and mostly too low.", "formation_energies": "They are VASP's, all lowered by 0.08 eV, which is our DFT code's difference from it on single points at a charge of +1, each with its own elements. That is because VASP's PAW files here are lighter."}, "values": {"host_band_gap_in_HSE06_eV": 2.28, "stable_charges": [2, 1, 0, -1], "transition_levels": [{"charges": "+2/+1", "above_valence_band_eV": 0.17, "below_conduction_band_eV": 2.12}, {"charges": "+1/0", "above_valence_band_eV": 1.78, "below_conduction_band_eV": 0.51}, {"charges": "0/-1", "above_valence_band_eV": 2.21, "below_conduction_band_eV": 0.07}], "formation_energy_with_fermi_level_at_valence_band_top_eV": {"+3": 1.56, "+2": 1.35, "+1": 1.52, "0": 3.3, "-1": 5.51, "-2": 8.51}, "formation_energy_with_fermi_level_in_mid_gap_eV": 2.66, "growth_for_these_energies": {"favours_the_defect": "most", "chemical_potentials_from_elements_at_0_K_eV": {"W": -0.43, "Al": -1.08}, "in_equilibrium_with": ["solid WP (structure by analogy)"]}, "unpaired_electrons": {"+2": 1, "+1": 2, "0": null, "-1": null}, "capture_of_a_carrier": {"charge_before": 0, "captures": "hole", "zero_phonon_line_eV": 1.78, "relaxation_energy_eV": 0.21, "mean_phonon_energy_meV": 43, "huang_rhys_factor": 4.9, "classical_barrier_to_nonradiative_capture_eV": 2.94, "emission_peak_if_radiative_eV": 1.57, "emission_width_at_300_K_eV": 0.27}}, "bader_charges": {"method": "Bader's partition of r²SCAN's density in our DFT code, on VASP's structures and spins, in units of e. They are usually much smaller than formal charges.", "by_the_cell's_charge": {"+2": {"guest": 1.25, "atom_that_it_replaces": 2.21, "nearest_neighbours": [{"element": "P", "count": 4, "mean_charge": -1.65, "in_the_perfect_crystal": -2.21}]}, "+1": {"guest": 1.17, "atom_that_it_replaces": 2.21, "nearest_neighbours": [{"element": "P", "count": 4, "mean_charge": -1.78, "in_the_perfect_crystal": -2.21}]}, "0": {"guest": 1.04, "atom_that_it_replaces": 2.21, "nearest_neighbours": [{"element": "P", "count": 4, "mean_charge": -1.89, "in_the_perfect_crystal": -2.21}]}, "−1": {"guest": 0.88, "atom_that_it_replaces": 2.21, "nearest_neighbours": [{"element": "P", "count": 4, "mean_charge": -1.95, "in_the_perfect_crystal": -2.21}]}}}, "second_code": {"method": "Our DFT code repeated the stable states in r²SCAN as single points on VASP's structures and spins, with its own PAW files and its own energies of the elements. It then searched each for a lower electronic state, with the spin free and the atoms held. The structures, the band edges, any change in a larger supercell and any hydrogen-like estimate are taken from the first calculation, so those aren't checked.", "levels_above_valence_band": {"(+2/+1)": {"VASP_eV": 0.17, "dft_eV": 0.17, "difference_as_percent_of_the_gap": 0.3}, "(+1/0)": {"VASP_eV": 1.78, "dft_eV": 1.78, "difference_as_percent_of_the_gap": 0.0}, "(0/−1)": {"VASP_eV": 2.21, "dft_eV": 2.23, "difference_as_percent_of_the_gap": 0.6}}, "formation_energy_from_the_elements_in_mid_gap": {"VASP_eV": 3.39, "dft_eV": 3.31, "difference_as_percent": -2.4}, "search_by_charge": {"+2": "It found no state more than 0.05 eV lower.", "+1": "It found no state more than 0.05 eV lower.", "0": "It found no state more than 0.05 eV lower.", "−1": "It found no state more than 0.05 eV lower."}}}, "HSE06": {"method": {"name": "HSE06 supercell at one k-point, with the atoms relaxed from where r²SCAN left them after a search in PBEsol, and corrected for its size, with r²SCAN's changes of energy in a larger supercell of 128 atoms", "program": "Our DFT code, after the semilocal runs in VASP 6.6.1, with our own scripts for the search, the relaxations and the size correction", "known_error": "As it's run here, against 33 measured levels of 4d and 5d metals on a site (21 in Si or Ge), this method was 0.12 eV off on average, or 10% of the gap (32% at worst), and mostly too high, where guessing mid-gap is 26% off. Any that it didn't find in the gap (6) count as at its edge. That passed our mark. The tests of the method as it's run here weren't blind: the calculation, and our rules for which values count, were refined after results on those cases had been seen, though nothing was fitted to them."}, "values": {"host_band_gap_eV": 2.28, "stable_charges": [2, 1, 0, -1], "transition_levels": [{"charges": "+2/+1", "above_valence_band_eV": 0.04, "below_conduction_band_eV": 2.25}, {"charges": "+1/0", "above_valence_band_eV": 1.64, "below_conduction_band_eV": 0.64}, {"charges": "0/-1", "above_valence_band_eV": 2.24, "below_conduction_band_eV": 0.04}], "capture_of_a_carrier": {"charge_before": 0, "captures": "hole", "zero_phonon_line_eV": 1.64, "relaxation_energy_eV": 0.23, "mean_phonon_energy_meV": 43, "huang_rhys_factor": 5.3, "classical_barrier_to_nonradiative_capture_eV": 2.2, "emission_peak_if_radiative_eV": 1.41, "emission_width_at_300_K_eV": 0.28}}}, "DD-RSH-CAM": {"method": {"name": "DD-RSH-CAM supercell at one k-point, with the atoms relaxed from where r²SCAN left them after a search in PBEsol, and corrected for its size, with r²SCAN's changes of energy in a larger supercell of 128 atoms", "program": "Our DFT code, after the semilocal runs in VASP 6.6.1, with our own scripts for the search, the relaxations and the size correction", "known_error": "As it's run here, against 31 measured levels of 4d and 5d metals on a site (21 in Si or Ge), this method was 0.17 eV off on average, or 13% of the gap (32% at worst), and mostly too high, where guessing mid-gap is 25% off. Any that it didn't find in the gap (6) count as at its edge. That passed our mark. It gave no value for 2 more. The tests of the method as it's run here weren't blind: the calculation, and our rules for which values count, were refined after results on those cases had been seen, though nothing was fitted to them."}, "values": {"host_band_gap_eV": 2.49, "stable_charges": [2, 1, 0, -1], "transition_levels": [{"charges": "+2/+1", "above_valence_band_eV": 0.05, "below_conduction_band_eV": 2.43}, {"charges": "+1/0", "above_valence_band_eV": 1.73, "below_conduction_band_eV": 0.76}, {"charges": "0/-1", "above_valence_band_eV": 2.41, "below_conduction_band_eV": 0.08}], "capture_of_a_carrier": {"charge_before": 0, "captures": "hole", "zero_phonon_line_eV": 1.73, "relaxation_energy_eV": 0.24, "mean_phonon_energy_meV": 43, "huang_rhys_factor": 5.6, "classical_barrier_to_nonradiative_capture_eV": 2.36, "emission_peak_if_radiative_eV": 1.5, "emission_width_at_300_K_eV": 0.29}}}}, "agreement": "The functionals r²SCAN, HSE06 and DD-RSH-CAM agree that this defect can turn positive (a donor level) or negative (an acceptor level), and that it is stable at a charge of +2, +1, 0 and −1. A level counts here however deep it is, and needn't dope the crystal. Of the levels that can be compared, (+1/0) differs most: r²SCAN, HSE06 and DD-RSH-CAM put it 78%, 72% and 69% of the way up their gaps, and differ by 9% of the gap. These results aren't independent: the hybrids start from r²SCAN's structures and spins, or from each other's, and try no other charge, and r²SCAN takes HSE06's band edges.", "formation_energy_from_the_elements_in_mid_gap": {"about": "The guest comes from its element at 0 K, and any atom that it replaces returns to its own, so no compound limits their chemical potentials. The Fermi level is in the middle of HSE06's gap, and each method has its own lowest charge there. The elements have r²SCAN's structures and magnetic orders in each method, but for weak moments and moves worth under 0.05 eV, and any change that r²SCAN found in a larger supercell is added in each. Unless it's noted otherwise, the r²SCAN and rev-vdW-DF2 values are VASP's, shifted by our DFT code's difference from it on single points in r²SCAN. The HSE06 value comes from the same code and supercells as its levels, with no dispersion forces. The rev-vdW-DF2 value comes from single points in VASP on r²SCAN's structures and spins, at each charge within 0.5 eV of the lowest in r²SCAN. HSE06's and rev-vdW-DF2's formation energies haven't been checked against measurements. HSE06's value rests on elemental W, and a hybrid is poorly suited to a metal with partly filled d bands.", "r²SCAN": {"program": "VASP, shifted towards our DFT code", "charge": 1, "energy_eV": 3.31}, "HSE06": {"program": "our DFT code", "charge": 1, "energy_eV": 3.52, "by_charge_with_fermi_level_at_valence_band_top_eV": {"+2": 2.34, "+1": 2.38, "0": 4.02, "−1": 6.26}}, "rev-vdW-DF2": {"program": "VASP, shifted towards our DFT code", "charge": 1, "energy_eV": 3.56}, "agreement": {"on_the_sign": "they agree", "spread_eV": 0.25, "spread_as_percent_of_the_mean_size": 7}}, "explaining_quantities": {"about": "These are for the first supercell, and the charges that came out stable, except those whose energy is only an estimate. Each functional relaxes from the last one's structure, and stops once it's predicted to gain under 8 meV more (16 in r²SCAN, after its first step), so distances may be a few hundredths of an Å off its own minimum, or still the last one's. One k-point can split bonds that should be equal, by as much as 6% for a soft centre in a narrow gap, and so a splitting of that size doesn't show a real distortion. A guest's move off its site may be false too. Orbitals are Kohn–Sham ones at the supercell's one k-point, which misses the band edges, and count from that functional's own valence-band top with no correction for the cell's charge, so they aren't transition levels. The nearest atoms needn't all be bonded.", "host_band_edges_on_r²SCAN's_structure_with_the_mean_potentials_aligned": {"r²SCAN": {"valence_band_top_eV": 0.0, "conduction_band_bottom_eV": 1.93}, "HSE06": {"valence_band_top_eV": -0.3, "conduction_band_bottom_eV": 1.98}}, "host_static_permittivity_in_r²SCAN_principal_values": [9.5, 9.5, 9.5], "r²SCAN": {"moments_and_shares": "within VASP's atomic spheres", "nearest_atoms_of_the_replaced_atom_Å": {"P": [2.37, 2.37, 2.37, 2.37]}, "by_charge": {"+2": {"nearest_atoms_Å": {"P": [2.35, 2.35, 2.36, 2.36]}, "guest_off_its_site_Å": 0.04, "largest_move_of_a_host_atom_Å": 0.09, "the_cell's_moment_μB": 1, "moment_on_the_guest_μB": 0.82, "highest_filled_orbital": {"eV": 0.1, "percent_on_the_guest": 67}, "lowest_empty_orbital": {"eV": 0.44, "percent_on_the_guest": 72}}, "+1": {"nearest_atoms_Å": {"P": [2.38, 2.38, 2.39, 2.39]}, "guest_off_its_site_Å": 0.04, "largest_move_of_a_host_atom_Å": 0.05, "the_cell's_moment_μB": 2, "moment_on_the_guest_μB": 1.54, "highest_filled_orbital": {"eV": 0.24, "percent_on_the_guest": 70}, "lowest_empty_orbital": {"eV": 1.65, "percent_on_the_guest": 69}}, "0": {"is_settled": false, "nearest_atoms_Å": {"P": [2.4, 2.4, 2.4, 2.41]}, "guest_off_its_site_Å": 0.05, "largest_move_of_a_host_atom_Å": 0.09, "the_cell's_moment_μB": 3, "moment_on_the_guest_μB": 2.0, "highest_filled_orbital": {"eV": 1.47, "percent_on_the_guest": 70}, "lowest_empty_orbital": {"eV": 2.01, "percent_on_the_guest": 68}}, "-1": {"is_settled": false, "nearest_atoms_Å": {"P": [2.34, 2.35, 2.37, 2.37]}, "guest_off_its_site_Å": 0.03, "largest_move_of_a_host_atom_Å": 0.05, "the_cell's_moment_μB": 0, "highest_filled_orbital": {"eV": 1.74, "percent_on_the_guest": 82}, "lowest_empty_orbital": {"eV": 2.29, "percent_on_the_guest": 58}}}}, "HSE06": {"moments_and_shares": "Hirshfeld's and Voronoi's, in our DFT code", "nearest_atoms_of_the_replaced_atom_Å": {"P": [2.37, 2.37, 2.37, 2.37]}, "by_charge": {"+2": {"nearest_atoms_Å": {"P": [2.33, 2.34, 2.34, 2.34]}, "guest_off_its_site_Å": 0.06, "largest_move_of_a_host_atom_Å": 0.1, "the_cell's_moment_μB": 1, "moment_on_the_guest_μB": 0.75, "highest_filled_orbital": {"eV": -0.03, "percent_on_the_guest": 36}, "lowest_empty_orbital": {"eV": 0.94, "percent_on_the_guest": 45}}, "+1": {"nearest_atoms_Å": {"P": [2.36, 2.36, 2.37, 2.37]}, "guest_off_its_site_Å": 0.04, "largest_move_of_a_host_atom_Å": 0.05, "the_cell's_moment_μB": 2, "moment_on_the_guest_μB": 1.45, "highest_filled_orbital": {"eV": 0.12, "percent_on_the_guest": 40}, "lowest_empty_orbital": {"eV": 2.05, "percent_on_the_guest": 33}}, "0": {"nearest_atoms_Å": {"P": [2.39, 2.39, 2.39, 2.4]}, "guest_off_its_site_Å": 0.05, "largest_move_of_a_host_atom_Å": 0.09, "the_cell's_moment_μB": 3, "moment_on_the_guest_μB": 1.97, "highest_filled_orbital": {"eV": 1.38, "percent_on_the_guest": 37}, "lowest_empty_orbital": {"eV": 2.42, "percent_on_the_guest": 33}}, "-1": {"nearest_atoms_Å": {"P": [2.34, 2.34, 2.36, 2.37]}, "guest_off_its_site_Å": 0.04, "largest_move_of_a_host_atom_Å": 0.06, "the_cell's_moment_μB": 0, "highest_filled_orbital": {"eV": 1.68, "percent_on_the_guest": 50}, "lowest_empty_orbital": {"eV": 2.71, "percent_on_the_guest": 18}}}}, "DD-RSH-CAM": {"moments_and_shares": "Hirshfeld's and Voronoi's, in our DFT code", "nearest_atoms_of_the_replaced_atom_Å": {"P": [2.37, 2.37, 2.37, 2.37]}, "by_charge": {"+2": {"nearest_atoms_Å": {"P": [2.33, 2.34, 2.34, 2.34]}, "guest_off_its_site_Å": 0.06, "largest_move_of_a_host_atom_Å": 0.1, "the_cell's_moment_μB": 1, "moment_on_the_guest_μB": 0.8, "highest_filled_orbital": {"eV": -0.15, "percent_on_the_guest": 31}, "lowest_empty_orbital": {"eV": 1.14, "percent_on_the_guest": 44}}, "+1": {"nearest_atoms_Å": {"P": [2.37, 2.37, 2.38, 2.38]}, "guest_off_its_site_Å": 0.05, "largest_move_of_a_host_atom_Å": 0.05, "the_cell's_moment_μB": 2, "moment_on_the_guest_μB": 1.51, "highest_filled_orbital": {"eV": -0.04, "percent_on_the_guest": 34}, "lowest_empty_orbital": {"eV": 2.28, "percent_on_the_guest": 32}}, "0": {"nearest_atoms_Å": {"P": [2.39, 2.39, 2.4, 2.4]}, "guest_off_its_site_Å": 0.05, "largest_move_of_a_host_atom_Å": 0.1, "the_cell's_moment_μB": 3, "moment_on_the_guest_μB": 2.03, "highest_filled_orbital": {"eV": 1.33, "percent_on_the_guest": 36}, "lowest_empty_orbital": {"eV": 2.65, "percent_on_the_guest": 32}}, "-1": {"nearest_atoms_Å": {"P": [2.34, 2.34, 2.36, 2.36]}, "guest_off_its_site_Å": 0.06, "largest_move_of_a_host_atom_Å": 0.07, "the_cell's_moment_μB": 0, "highest_filled_orbital": {"eV": 1.58, "percent_on_the_guest": 50}, "lowest_empty_orbital": {"eV": 2.92, "percent_on_the_guest": 17}}}}}, "structure": {"host": {"relaxed_in": "r²SCAN", "relaxed_by": "our DFT code", "cell": {"a": 5.478}, "sites": [["Al", "4a", 0, 0, 0], ["P", "4c", 0.25, 0.25, 0.25]], "starting_structure": "a measured one from the Crystallography Open Database"}, "defect_in_r²SCAN": {"supercell_vectors_Å": [[-8.218, 0.0, 8.218], [0.0, 8.218, 8.218], [-8.218, 8.218, 0.0]], "the_16_nearest_atoms_from_the_guest_by_charge_Å": {"+2": [["P", -1.34, 1.41, -1.31], ["P", 1.34, 1.43, 1.31], ["P", 1.39, -1.34, -1.35], ["P", -1.41, -1.34, 1.34], ["Al", 0.04, -2.73, 2.77], ["Al", -0.05, -2.73, -2.78], ["Al", 2.76, -0.01, 2.77], ["Al", 2.79, -2.75, 0.05], ["Al", -2.8, -2.75, -0.07], ["Al", 2.77, 0.09, -2.78], ["Al", -2.77, -0.01, -2.78], ["Al", -2.78, 0.09, 2.77], ["Al", 2.76, 2.81, -0.08], ["Al", -2.77, 2.81, 0.06], ["Al", -0.05, 2.81, 2.78], ["Al", 0.04, 2.81, -2.79]], "+1": [["P", 1.39, -1.35, -1.39], ["P", -1.4, -1.35, 1.38], ["P", 1.36, 1.41, 1.36], ["P", -1.37, 1.41, -1.36], ["Al", 0.02, -2.73, 2.76], ["Al", 2.77, -2.73, 0.03], ["Al", -0.04, -2.73, -2.77], ["Al", -2.77, -2.73, -0.04], ["Al", 2.76, 0.02, 2.76], ["Al", -2.76, 0.02, -2.76], ["Al", 2.76, 0.08, -2.77], ["Al", -2.77, 0.08, 2.76], ["Al", 2.75, 2.8, -0.04], ["Al", -0.04, 2.8, 2.75], ["Al", 0.03, 2.79, -2.76], ["Al", -2.76, 2.79, 0.03]], "0, not settled": [["P", 1.43, 1.3, 1.43], ["P", 1.39, -1.42, -1.36], ["P", -1.35, -1.42, 1.39], ["P", -1.42, 1.33, -1.43], ["Al", -2.75, 2.69, 0.01], ["Al", 0.01, 2.69, -2.75], ["Al", 2.76, 2.69, 0.01], ["Al", 0.01, 2.69, 2.76], ["Al", -2.73, -0.03, 2.76], ["Al", 2.75, -0.03, -2.74], ["Al", -2.75, -0.07, -2.76], ["Al", -2.74, -2.78, 0.0], ["Al", 0.0, -2.78, -2.75], ["Al", 2.76, -2.78, 0.03], ["Al", 0.02, -2.78, 2.77], ["Al", 2.78, -0.07, 2.78]], "-1, not settled": [["P", 1.34, -1.39, -1.33], ["P", -1.33, -1.39, 1.34], ["P", 1.37, 1.35, 1.38], ["P", -1.38, 1.36, -1.38], ["Al", 2.73, -0.05, -2.72], ["Al", -2.72, -0.05, 2.73], ["Al", 2.75, 2.71, 0.01], ["Al", 0.0, 2.71, -2.74], ["Al", -2.75, 2.71, 0.0], ["Al", 0.01, 2.71, 2.75], ["Al", -2.74, -0.02, -2.74], ["Al", 2.74, -0.02, 2.74], ["Al", 0.01, -2.78, -2.71], ["Al", -2.71, -2.78, 0.01], ["Al", 2.72, -2.78, 0.0], ["Al", -0.01, -2.78, 2.73]]}}}, "notes": {"on all the methods": ["Charges from +3 to −3 were calculated, in a supercell of 54 atoms whose images lie 11.6 Å apart. There, at one mean-value k-point, away from Γ, VASP relaxed 46 defect structures with PBEsol, and then, with r²SCAN, the best at each charge that the defect held. A relaxation stops, often at its first step in the second functional, once it is predicted to gain under 4 meV more in the first or 8 meV in the second (16 after its first step), and that gain is counted. One that runs out of steps may have up to 50 meV left. The size correction (after Kumagai and Oba) uses a static permittivity of 9.5. Of the structures in PBEsol, 20 began from random distortions, at charges of +3, +2, +1, 0 and −1. Where PBEsol left other forms near the best there, the lowest few were relaxed in r²SCAN too. That stage found no clearly lower state that is counted.", "Only the nearest neighbours are listed, so longer bonds may be left out.", "Every value leaves out spin–orbit coupling, which in r²SCAN narrows the host's gap by 0.02 eV (1%). It is strong in the 5d shell of W, so any level or spin that involves that shell is less sure.", "The host was relaxed with its symmetry kept. On a coarser k-mesh that both codes took, VASP's gap with the supercell's PAW files differs from our DFT code's in HSE06 by +0.004 eV (+0.2%), and in DD-RSH-CAM by +0.014 eV (+0.6%).", "DD-RSH-CAM's share of exact exchange comes from the electronic permittivity in r²SCAN, and wasn't made self-consistent. Fitted to the screening in the random-phase approximation on r²SCAN's bands, its inverse range is 1.23 Å⁻¹.", "The search can still miss a lower structure. In 91 settled defects of a random sample, twelve further random starting structures at each charge that they held lowered the least energy at some Fermi level by over 0.1 eV in 11, in r²SCAN's first supercell. The median of those falls was 0.4 eV (17% of the gap), and the largest 1.9 eV. Counting unstable charges too, 27 of 424 states fell by over 0.1 eV. This record's values include no such further random structures.", "To scale any error here, 0.1 eV is 4.4% of this crystal's gap in HSE06. The tests and other runs of ours that the methods' notes cite mostly used earlier builds of the programs."], "on r²SCAN": ["Aligned by the mean electrostatic potential, HSE06's valence-band top lies 0.30 eV below r²SCAN's, and its conduction-band bottom 0.05 eV above r²SCAN's, whose gap is 1.93 eV with the supercell's settings. Unless it is said below, a deep level stays put while those edges move, so its depth changes by that edge's shift.", "With r²SCAN, VASP also relaxed the states that are stable or nearly so in a larger supercell, of 128 atoms whose images lie 15.5 Å apart, and corrected them likewise. That changed their energies by −0.04 eV at +3, +0.01 eV at +2, +0.03 eV at +1, +0.10 eV at 0 and +0.03 eV at −1. The results include those changes, while the structures and the relaxation that follows a capture are the first cell's. Any other charge takes the change of the nearest one that was repeated. Counting from the valence-band top, the first cell alone gave (+2/+1) at 0.15 eV; (+1/0) at 1.70 eV.", "At a charge of +2, with one unpaired electron and 84% of the atoms' spin on one W, it has 4 P at 2.36 Å, where Al had 4 P at 2.37 Å. At a charge of +1, with two unpaired electrons and 86% of the atoms' spin on one W, it has 4 P at 2.39 Å, where Al had 4 P at 2.37 Å. At a charge of 0, with three unpaired electrons and 85% of the atoms' spin on one W, it has 4 P at 2.40 Å, where Al had 4 P at 2.37 Å. At a charge of −1, it has 4 P at 2.34 to 2.37 Å, where Al had 4 P at 2.37 Å.", "At a charge of 0 the defect can capture a hole from the valence-band top, which frees 1.78 eV. The atoms then move, by 1.6 amu^½ Å in mass-weighted distance, and give 0.21 eV to phonons, so the emission peaks at 1.57 eV. Of that relaxation, 0.06 eV is the correction for the cell's size, mostly for the ions' polarisation beyond it. The motion and its forces are only those within the cell. By the forces that set off that motion, the phonons' mean energy is 43 meV, and so the Huang–Rhys factor is 4.9. That makes the band 0.22 eV wide at half its height in the cold, and 0.27 eV at 300 K. The two states' parabolas cross 2.9 eV up, which is the classical barrier to capture without light. Any error in HSE06's gap passes into these energies. Stiff modes rule the phonons' mean energy, so the Huang–Rhys factor is a lower bound. This isn't the light of a transition within W's own d or f shells, which wasn't calculated. In our tests of an earlier version of this method in GaN, emission peaks were 0.15 to 0.9 eV too low, or 4 to 26% of its gap.", "Where W has a partly filled d or f shell, its levels are less sure, since r²SCAN misplaces such a shell. The spin isn't settled, since in the first supercell, with one unpaired electron the charge of 0 lies only about 0.01 eV higher than with three; and with two unpaired electrons the charge of −1 lies only about 0.09 eV higher than with none. That near the valence-band top, and at so high a charge, (+2/+1) may not lie in the gap at all, given the error of the correction for the cell's size.", "With the Fermi level at the valence-band top, the formation energy is 11.95 eV at a charge of −3. By these runs that charge is never stable, and in a larger cell the defect may not keep it.", "At a charge of +3, where it isn't stable, the last carriers may be the band's own, which only so small a cell holds near the defect. The size correction reaches 1.6 eV in the first supercell, so the energy at a charge of +3 is less sure. The level (+2/+1) lies inside r²SCAN's own valence band, and would leave the gap if it moved with that edge to HSE06's. The level (0/−1) lies so near the conduction-band bottom that the charge −1 may not be stable.", "The chemical potentials rest on energies at 0 K in r²SCAN, by our DFT code, of the elements, the host and any competing phases, each relaxed within its symmetry and searched for lower magnetic states in small cells. Those phases were picked from lists of known and predicted crystals by earlier calculations and learned potentials' estimates, so one may have been missed. Unmeasured cells that seem to be only the host with a little of the guest weren't counted.", "The formation energy depends only on the difference between the two chemical potentials, and other pairs may give the same."], "on HSE06": ["Our DFT code then relaxed the perfect cell and nine of the defect's structures in HSE06, on the same lattice. The perfect cell's atoms hardly moved. The valence-band top is the perfect cell's highest level, moved by HSE06's step from its k-point to the true top, and the gap of 2.3 eV is HSE06's by our DFT code.", "At each structure's end our DFT code searched for a lower electronic state, with the net spin free. The atoms were held in that search, so it can miss a state that is lower only once they have moved. For the states that count it found none more than 0.03 eV lower.", "With r²SCAN, VASP also relaxed the states that are stable or nearly so in a larger supercell, of 128 atoms whose images lie 15.5 Å apart, and corrected them likewise. That changed their energies by −0.04 eV at +3, +0.01 eV at +2, +0.03 eV at +1, +0.10 eV at 0 and +0.03 eV at −1. HSE06 wasn't run in that cell, and its energies at those charges are given the same changes. Any other charge takes the change of the nearest one that was repeated.", "As the Fermi level rises through the gap, the defect's charge goes from +2 to +1, then 0, then −1. (+2/+1) lies 0.04 eV above the valence-band top and 2.25 eV below the conduction-band bottom. (+1/0) lies 1.64 eV above the valence-band top and 0.64 eV below the conduction-band bottom. (0/−1) lies 2.24 eV above the valence-band top and 0.04 eV below the conduction-band bottom.", "Counting from the valence-band top, the study from r²SCAN's energies, in the same gap, has (+2/+1) at 0.17 eV; (+1/0) at 1.78 eV; (0/−1) at 2.21 eV.", "At a charge of +2, with one unpaired electron and 75% of the atoms' spin on one W, it has 4 P at 2.34 Å, where Al had 4 P at 2.37 Å. At a charge of +1, with two unpaired electrons and 73% of the atoms' spin on one W, it has 4 P at 2.37 Å, where Al had 4 P at 2.37 Å. At a charge of 0, with three unpaired electrons and 66% of the atoms' spin on one W, it has 4 P at 2.39 Å, where Al had 4 P at 2.37 Å. At a charge of −1, it has 4 P at 2.34 to 2.37 Å, where Al had 4 P at 2.37 Å.", "The defect's own relaxation in HSE06 gained 0.01 eV at +3, 0.01 eV at +2, 0.00 eV at +1, 0.00 eV at 0, 0.01 eV at −1, 0.01 eV at −2 and 0.01 eV at −3.", "At a charge of 0 the defect can capture a hole from the valence-band top, which frees 1.64 eV. The atoms then move, by 1.7 amu^½ Å in mass-weighted distance, and give 0.23 eV to phonons, so the emission peaks at 1.41 eV. Of that relaxation, 0.06 eV is the correction for the cell's size, mostly for the ions' polarisation beyond it. The motion and its forces are only those within the cell. By the forces that set off that motion, the phonons' mean energy is 43 meV, and so the Huang–Rhys factor is 5.3. That makes the band 0.23 eV wide at half its height in the cold, and 0.28 eV at 300 K. The two states' parabolas cross 2.2 eV up, which is the classical barrier to capture without light. Any error in HSE06's gap passes into these energies. Stiff modes rule the phonons' mean energy, so the Huang–Rhys factor is a lower bound. This isn't the light of a transition within W's own d or f shells, which wasn't calculated. This hybrid's light, as it's calculated here, wasn't checked against measurement.", "Where W has a partly filled d or f shell, its levels are less sure, since its starting structures and spins come from semilocal functionals, and a hybrid too can misplace such a shell. That near the valence-band top, and at so high a charge, (+2/+1) may not lie in the gap at all, given the error of the correction for the cell's size.", "The level (0/−1) lies so near the conduction-band bottom that the charge −1 may not be stable."], "on DD-RSH-CAM": ["Our DFT code then relaxed the perfect cell and nine of the defect's structures in DD-RSH-CAM, on the same lattice. The perfect cell's atoms hardly moved. The valence-band top is the perfect cell's highest level, moved by DD-RSH-CAM's step from its k-point to the true top, and the gap of 2.5 eV is DD-RSH-CAM's by our DFT code. DD-RSH-CAM's share of exact exchange falls from 100% at short range to 14% at long range, which is the inverse of the crystal's electronic permittivity, and is half way between at 0.4 Å.", "At each structure's end our DFT code searched for a lower electronic state, with the net spin free. The atoms were held in that search, so it can miss a state that is lower only once they have moved. For the states that count it found none more than 0.03 eV lower.", "With r²SCAN, VASP also relaxed the states that are stable or nearly so in a larger supercell, of 128 atoms whose images lie 15.5 Å apart, and corrected them likewise. That changed their energies by −0.04 eV at +3, +0.01 eV at +2, +0.03 eV at +1, +0.10 eV at 0 and +0.03 eV at −1. DD-RSH-CAM wasn't run in that cell, and its energies at those charges are given the same changes. Any other charge takes the change of the nearest one that was repeated.", "As the Fermi level rises through the gap, the defect's charge goes from +2 to +1, then 0, then −1. (+2/+1) lies 0.05 eV above the valence-band top and 2.43 eV below the conduction-band bottom. (+1/0) lies 1.73 eV above the valence-band top and 0.76 eV below the conduction-band bottom. (0/−1) lies 2.41 eV above the valence-band top and 0.08 eV below the conduction-band bottom.", "Counting from the valence-band top, the study from r²SCAN's energies, in HSE06's gap of 2.3 eV, has (+2/+1) at 0.17 eV; (+1/0) at 1.78 eV; (0/−1) at 2.21 eV. That puts (+2/+1) 2.12 eV, (+1/0) 0.51 eV and (0/−1) 0.07 eV below HSE06's conduction-band bottom.", "At a charge of +2, with one unpaired electron and 79% of the atoms' spin on one W, it has 4 P at 2.34 Å, where Al had 4 P at 2.37 Å. At a charge of +1, with two unpaired electrons and 76% of the atoms' spin on one W, it has 4 P at 2.37 Å, where Al had 4 P at 2.37 Å. At a charge of 0, with three unpaired electrons and 68% of the atoms' spin on one W, it has 4 P at 2.40 Å, where Al had 4 P at 2.37 Å. At a charge of −1, it has 4 P at 2.35 Å, where Al had 4 P at 2.37 Å.", "The defect's own relaxation in DD-RSH-CAM gained 0.01 eV at +3, 0.01 eV at +2, 0.00 eV at +1, 0.00 eV at 0, 0.01 eV at −1, 0.01 eV at −2 and 0.01 eV at −3.", "At a charge of 0 the defect can capture a hole from the valence-band top, which frees 1.73 eV. The atoms then move, by 1.8 amu^½ Å in mass-weighted distance, and give 0.24 eV to phonons, so the emission peaks at 1.50 eV. Of that relaxation, 0.06 eV is the correction for the cell's size, mostly for the ions' polarisation beyond it. The motion and its forces are only those within the cell. By the forces that set off that motion, the phonons' mean energy is 43 meV, and so the Huang–Rhys factor is 5.6. That makes the band 0.24 eV wide at half its height in the cold, and 0.29 eV at 300 K. The two states' parabolas cross 2.4 eV up, which is the classical barrier to capture without light. Any error in DD-RSH-CAM's gap passes into these energies. Stiff modes rule the phonons' mean energy, so the Huang–Rhys factor is a lower bound. This isn't the light of a transition within W's own d or f shells, which wasn't calculated. This hybrid's light, as it's calculated here, wasn't checked against measurement.", "Where W has a partly filled d or f shell, its levels are less sure, since its starting structures and spins come from semilocal functionals, and a hybrid too can misplace such a shell. That near the valence-band top, and at so high a charge, (+2/+1) may not lie in the gap at all, given the error of the correction for the cell's size.", "The level (0/−1) lies so near the conduction-band bottom that the charge −1 may not be stable."]}, "run_times": ["HSE06 single point, with a search for lower states, in our DFT code, 2 runs (54 atoms): 119 to 373 s each on 8 vCPUs (AMD EPYC, Intel Xeon).", "HSE06 relaxation, with a search for lower states, in our DFT code, 10 runs (54 atoms): 53 to 1,209 s each on 8 vCPUs (Intel Xeon).", "HSE06 band edges of the host in our DFT code (2 atoms): 23 s on 16 vCPUs (Intel Xeon).", "DD-RSH-CAM single point, with a search for lower states, in our DFT code, 2 runs (54 atoms): 136 to 457 s each on 8 vCPUs (AMD EPYC, Intel Xeon).", "DD-RSH-CAM relaxation, with a search for lower states, in our DFT code, 10 runs (54 atoms): 263 to 1,219 s each on 8 vCPUs (AMD EPYC, Intel Xeon).", "DD-RSH-CAM band edges of the host in our DFT code (2 atoms): 28 s on 16 vCPUs (Intel Xeon).", "HSE06 single point of a reference in our DFT code, 2 runs (1 atoms): 9 to 14 s each on 8 vCPUs (AMD EPYC).", "r²SCAN single point, with a search for lower states, in our DFT code, 5 runs (54 atoms): 22 to 251 s each on 8 vCPUs (AMD EPYC, Intel Xeon).", "r²SCAN single point of a reference in our DFT code, 2 runs (1 atoms): 4 to 5 s each on 8 vCPUs (AMD EPYC, Intel Xeon)."]}